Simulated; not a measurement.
{"formula": "Pd8CuSi2", "space_group": "Immm", "property": "electric field gradients and quadrupole couplings", "method": {"name": "r²SCAN", "program": "our DFT code", "known_error": "In our tests on 74 crystals, 83 quadrupole couplings of various elements lay typically 10% from the measured ones, and within 25% four times in five, though small ones can be far off."}, "notes": ["The gradients are for atoms at rest. Vzz is the tensor's principal value of largest size. A coupling is the size of eQVzz/h, for the isotope's tabulated quadrupole moment Q (Stone, IAEA, INDC(NDS)-0833, 2021). A site's number counts its element's sites in the structure's order."], "caution": "Some of these results are doubtful; see the notes after them.", "values": {"sites": {"Pd1": {"Vzz_1e21_V_per_m2": 1.59, "asymmetry": 0.03, "isotope": "105Pd", "quadrupole_coupling_size_MHz": 25.4, "highest_NQR_line_MHz": 7.6}, "Pd2": {"Vzz_1e21_V_per_m2": -3.19, "asymmetry": 0.9, "isotope": "105Pd", "quadrupole_coupling_size_MHz": 50.9, "highest_NQR_line_MHz": 13.7}, "Pd3": {"Vzz_1e21_V_per_m2": 4.48, "asymmetry": 0.4, "isotope": "105Pd", "quadrupole_coupling_size_MHz": 71.4, "highest_NQR_line_MHz": 20.8}, "Cu": {"Vzz_1e21_V_per_m2": 1.14, "asymmetry": 0.47, "Vzz_axis": "along b", "isotope": "63Cu", "quadrupole_coupling_size_MHz": 6.04, "highest_NQR_line_MHz": 3.13}, "Si": {"Vzz_1e21_V_per_m2": 1.05, "asymmetry": 0.3}}}, "structure": {"cell": {"a": 3.955, "b": 6.901, "c": 11.527}, "sites": [["Pd", "4g", 0, 0.3101, 0], ["Pd", "4i", 0, 0, 0.1428], ["Pd", "8l", 0, 0.2187, 0.3371], ["Cu", "2b", 0, 0.5, 0.5], ["Si", "4j", 0.5, 0, 0.3083]], "relaxed_in": "r²SCAN", "starting_structure": "a calculated one from the Alexandria database"}, "ground_state": {"method": "r²SCAN", "program": "our DFT code", "energy_above_hull_meV_per_atom": 59, "magnetic_order": "none"}, "notes_on_the_results": {"notes": ["At Cu, a coarser mesh of k-points changes the gradient by 7%.", "By Löwdin's projections, Cu's d orbitals hold 9.76 electrons, and dxy + dx²−y² − (dxz + dyz)/2 − dz² is 0.00, with z along the axis of Vzz. These counts move charge from anions to cations, so they compare only between sites with like neighbours, and to about 0.03 electron. A positive imbalance makes Vzz more positive, but uneven p orbitals, which aren't counted, often outweigh it.", "The gradient at Pd1, Pd2 and Pd3 is what is left of large parts that cancel. In our repeats of gradients over 0.3 × 10²¹ V/m² that passed our other checks, our DFT code's and VASP's sizes differed by over a quarter at 3 of 36 sites of Pd and 12 of 55 of Pt.", "At Pd1, Pd2, Pd3 and Si, a coarser mesh of k-points may change the gradient by up to a quarter, or by 0.04 × 10²¹ V/m² where it is small.", "Where the asymmetry is near 1, Vzz's sign and axis say little."]}, "run_times": {"this_property": ["Our DFT code, r²SCAN single point with electric field gradients (11 atoms, 1,296 k-points): 28 s on 16 vCPUs (Intel Xeon).", "Our DFT code, r²SCAN single point with electric field gradients (11 atoms, 540 k-points): 50 s on 4 vCPUs (Intel Xeon).", "Our DFT code, r²SCAN single point (11 atoms, 540 k-points): 56 s on 4 vCPUs (Intel Xeon).", "Together these used 15 vCPU-minutes."]}}